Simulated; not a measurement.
{"formula": "Cu2HgSnTe4", "space_group": "I-42m", "property": "a calculation that gave no result", "of": {"calculation": "a search for hops in a learned potential", "settings": {"ion": "Cu", "by": "vacancy"}}, "method": {"name": "a search for hops in a learned potential, for the crystal as relaxed in r²SCAN+rVV10", "program": "UPET 0.3.1, and the DFT code"}, "notes": ["The remaining notes are on the crystal's structure and ground state.", "r²SCAN+rVV10 puts Cu's and Ag's filled d levels too high, so such a compound's gap is typically 0.6 to 1.1 eV too narrow, and can close."], "structure": {"cell": {"a": 6.22, "c": 12.295}, "sites": [["Cu", "4d", 0, 0.5, 0.25], ["Hg", "2a", 0, 0, 0], ["Sn", "2b", 0, 0, 0.5], ["Te", "8i", 0.2476, 0.2476, 0.3574]], "relaxed_in": "r²SCAN+rVV10", "starting_structure": "a calculated one from the Materials Project"}, "ground_state": {"method": "r²SCAN+rVV10", "program": "dft", "energy_above_hull_meV_per_atom": 2, "magnetic_order": "none"}, "notes_on_the_results": {"notes": ["No barrier is given for Cu by vacancies, since the search in the learned potential failed to reach the saddle of a hop that may decide the barrier, and a second search, in PET-OMat, gave no sound path either. So DFT had no sound path to calculate. The search ran in the learned potential PET-MAD, in a supercell of 64 atoms that repeats every 12.4 Å, with the crystal's lattice held. The vacancy and its saddles were then relaxed again in a cell of 320 atoms (23.2 Å), whose energies are given. Energies are counted from the vacancy's lowest form. The lowest hops are one of 6.15 Å along c, with its saddle at 1.07 eV; one of 6.22 Å along a, at 1.16 eV; one of 4.40 Å along ⟨110⟩, at 1.22 eV; one of 8.75 Å along ⟨201⟩, at 1.24 eV; one of 7.56 Å along ⟨111⟩, at 1.27 eV. Of 6 candidate hops, 5 were followed to a saddle. As the potential relaxes them, without DFT, the hops that it followed to a saddle cross the crystal along c at 1.07 eV, which is at best an upper limit. That figure doesn't count as a value. Halfway along, and roughly relaxed by the potential in the smaller cell, one hop whose saddle wasn't reached lies at 1.15 eV. The search broke down there, so that is no result. Its band had its highest image at 1.26 eV when given up, which is no result either. The search was then repeated with PET-OMat as the potential. As the potential relaxes them, without DFT, the hops that it followed to a saddle cross the crystal in the ab plane at 0.95 eV, which is at best an upper limit. That figure doesn't count as a value. Halfway along, and roughly relaxed by the potential in the smaller cell, one hop whose saddle wasn't reached lies at 0.86 eV. The search broke down there, so that is no result. Its band had its highest image at 1.97 eV when given up, which is no result either. Every barrier, place, length and energy here, but the perfect crystal's, comes from structures that the learned potential relaxed and DFT didn't. Fixed settings of the search for hops, unless a run says otherwise: BFGS relaxes the defect's forms to 0.015 eV/Å or for 150 steps, whichever comes first. Each hop is first relaxed halfway along, in up to 5 of the roomiest ways past the atoms in between. Only hops that may bear on a barrier, and a few more, get a band, by one of those ways. Another way gets one only if its middle lies below that band's top, so a lower way can be missed. A band starts with 5 to 9 images between its ends, and has springs of 1 eV/Å² and the improved tangent. FIRE moves it to 0.3 eV/Å or for 25 steps, and then, with its top image climbing and looser limits for the others, to 0.04 eV/Å or for 80 steps. A band that passes a resting place is split there. A top image that hasn't settled is then moved on its own, by BFGS. A hop is given up if its ends relax to other places, if over 0.12 eV/Å is left on its top image, or if an atom jumps over 2.2 Å between images. In a larger cell BFGS relaxes each form and saddle to 0.01 eV/Å or for 110 steps, with a saddle kept from moving along its band. Any band still running 120 minutes into the search is stopped, and so is any relaxation at 180 minutes. Within one search, any second potential only recalculates the energies, with no atom moved, and its figures aren't given here."]}, "run_times": {"this_calculation": ["The learned potential PET-MAD, relaxations and nudged elastic bands for a vacancy's hops, then single points of the smaller cell in PET-OMat (63 atoms, at least 5 paths, minima and saddles relaxed again with 319 atoms): 12 min on 16 vCPUs (AMD EPYC).", "The learned potential PET-OMat, relaxations and nudged elastic bands for a vacancy's hops, then single points of the smaller cell in PET-MAD (63 atoms, at least 4 paths, minima and saddles relaxed again with 319 atoms): 5.7 min on 16 vCPUs (AMD EPYC).", "Together these used 4.8 vCPU-hours."]}}